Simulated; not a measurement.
{"formula": "CrFeRuGe", "space_group": "F-43m", "property": "relaxed structure and formation energy", "method": {"name": "r²SCAN", "program": "dft", "known_error": "On magnetic metals in our tests, it missed measured formation enthalpies by 0.08 eV per atom and volumes by 2% on average. Its competing phases and elements may have used any of our builds. Put on one zero, their energies agreed within 0.13 meV per atom in nine of ten, but about one magnetic run in fifty ended in another state."}, "notes": ["A learned potential took the relaxation's first steps, and DFT finished it. No distortion of lower symmetry was looked for, except any that an order of spins or orbitals brings, so the crystal may be unstable against one.", "The hull is built from a list of measured and predicted phases of these elements, in the same method. Most of those were relaxed by a learned potential and then loosely by DFT, which in a few left the potential's cell as it was.", "In our tests the cohesive energies of 22 transition metals missed by 0.4 eV per atom on average, and a compound carries its elements' errors in proportion.", "Our list of phases has no other structure of this formula, so none was compared.", "r²SCAN puts the magnetic metals Cr, Fe and Co too low in energy beside many of their compounds, so one that has been made can seem unstable, most of all where that element is among its competing phases. In our tests, the formation energies of CoSb, Co₂P, Zr₂Co, HfCo₂, FeGe, FeSi and Cr₃Si lay about 0.1 to 0.2 eV per atom above measured ones, but those of Pt's alloys with Cr or Fe (CrPt₃, FePt, FePt₃ and Fe₃Pt) lay about as far below.", "r²SCAN can give a metal moments that are too large, or that the real one lacks, and can choose the wrong order."], "caution": "Some of these results are doubtful; see the notes after them.", "values": {"formation_energy_eV_per_atom": -0.032, "energy_above_hull_meV_per_atom": 153, "cohesive_energy_eV_per_atom": 4.61, "band_gap_eV": 0.0, "states_at_fermi_level_per_eV_per_atom": 0.08, "unenhanced_sommerfeld_coefficient_mJ_per_K2_per_mol_of_atoms": 0.2, "density_g_per_cm3": 9.38, "volume_Å3_per_atom": 12.46, "magnetic_order": "antiferromagnetic", "kind_of_order_is_decided_in_this_method": true, "net_moment_μB_per_formula_unit": 0.0, "dimensions_of_bonding": 3, "is_polar": false, "nearest_neighbours_Å": {"Cr–Fe": 2.53, "Cr–Ru": 2.53, "Fe–Ge": 2.53}, "neighbours": {"Cr": "4 Fe at 2.53 Å, 4 Ru at 2.53 Å and 6 Ge at 2.92 Å", "Fe": "4 Cr at 2.53 Å, 4 Ge at 2.53 Å and 6 Ru at 2.92 Å", "Ru": "4 Cr at 2.53 Å, 4 Ge at 2.53 Å and 6 Fe at 2.92 Å", "Ge": "4 Fe at 2.53 Å, 4 Ru at 2.53 Å and 6 Cr at 2.92 Å"}, "lowest_mixture_of_other_formulas": [{"formula": "Ru2CrGe", "space_group": "Fm-3m", "share_of_atoms": 0.306, "formation_energy_eV_per_atom": -0.301, "structure_is_from": "the Materials Project"}, {"formula": "Fe9Ge", "space_group": "C2/m", "share_of_atoms": 0.278, "formation_energy_eV_per_atom": -0.05, "structure_is_by_analogy": true}, {"formula": "Ru2Ge3", "space_group": "Pbcn", "share_of_atoms": 0.243, "formation_energy_eV_per_atom": -0.326, "structure_is_from": "the Materials Project"}, {"formula": "Cr", "share_of_atoms": 0.174}], "energy_above_that_mixture_meV_per_atom": 153}, "structure": {"cell": {"a": 5.842}, "sites": [["Cr", "4a", 0, 0, 0], ["Fe", "4c", 0.25, 0.25, 0.25], ["Ru", "4d", 0.75, 0.75, 0.75], ["Ge", "4b", 0.5, 0.5, 0.5]], "relaxed_in": "r²SCAN", "before_relaxation": {"source": "a calculated one from the Open Quantum Materials Database", "space_group": "F-43m", "cell": {"a": 5.873}, "sites": [["Cr", "4a", 0, 0, 0], ["Fe", "4c", 0.25, 0.25, 0.25], ["Ru", "4d", 0.75, 0.75, 0.75], ["Ge", "4b", 0.5, 0.5, 0.5]]}}, "notes_on_the_results": {"notes": ["The states at the Fermi level are averaged over about 0.1 eV. Its bands overlap so little that this average may be what gives it most of them, so they and the Sommerfeld coefficient are only rough.", "The formation energy is relative to antiferromagnetic bcc Cr, ferromagnetic bcc Fe, hcp Ru and diamond Ge.", "In its magnetic order, a distortion shifts atoms by up to 0.02 Å, which is averaged out in the structure that is given.", "It has no gap, as the valence and conduction bands overlap, by at least 0.05 eV."]}, "run_times": {"relaxation_and_ground_state": ["The learned potential PET-OMat, first guess at the structure, which DFT may not use (4 atoms): 7 s on 4 vCPUs (Intel Xeon).", "r²SCAN single point, 2 runs (4 atoms, 6×6×6 k-mesh, spin-polarised): 11 to 13 s each on 4 vCPUs (AMD EPYC).", "r²SCAN relaxation, 2 runs (4 atoms, 9×9×9 k-mesh, spin-polarised): 12 s (5 steps) and 13 s (4 steps) on 4 vCPUs (AMD EPYC).", "r²SCAN relaxation, 5 runs (spin-polarised): from 8 s (4 atoms, 16×16×16 k-mesh, 2 steps) to 15 s (8 atoms, 500 k-points, 6 steps) on 16 vCPUs (AMD EPYC), summing to 60 s.", "r²SCAN single point, 18 runs: from 5 s (4 atoms, 9×9×9 k-mesh, light settings) to 89 s (16 atoms, 216 k-points, spin-polarised, light settings) on 4 vCPUs (AMD EPYC), summing to 7.3 min.", "r²SCAN single point (16 atoms, 216 k-points, spin-polarised, light settings): 25 s on 16 vCPUs (AMD EPYC).", "r²SCAN relaxation (4 atoms, 9×9×9 k-mesh, spin-polarised, 9 steps): 2.5 min on 4 vCPUs (AMD EPYC).", "r²SCAN single point with band energies, 2 runs (8 atoms, 864 k-points, spin-polarised): 22 s (bands at 213 k-points) and 41 s (bands at 739 k-points) on 16 vCPUs (AMD EPYC).", "r²SCAN single point with band energies (8 atoms, 864 k-points, bands at 15 k-points, spin-polarised): 30 s on 4 vCPUs (AMD EPYC).", "Together these used 84 vCPU-minutes."]}}